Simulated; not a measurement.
{"formula": "Ti3Te", "space_group": "Pm-3n", "property": "magnetic moments under pressure", "method": {"name": "r²SCAN, from cells of slightly less and more volume with the shape and atoms relaxed, at 0 K", "program": "dft", "known_error": "In our tests of r²SCAN on three strongly magnetic metals, the net moment's fall with pressure was within 12% of the measured one in two of them, but three times too small in YFe₂, and in 29 crystals whose d ln m/d ln V was 1 or more, another meta-GGA found no magnetic order in half, and typically differed by a factor of two in the rest."}, "notes": ["The values leave out spin–orbit coupling."], "caution": "Some of these results are doubtful; see the notes after them.", "values": {"log_moment_slope_with_log_volume": 1.89, "hydrostatic_bulk_modulus_GPa": 121}, "structure": {"cell": {"a": 5.189}, "sites": [["Ti", "6c", 0.25, 0, 0.5], ["Te", "2a", 0, 0, 0]], "relaxed_in": "r²SCAN", "starting_structure": "a calculated one from the Alexandria database"}, "ground_state": {"method": "r²SCAN", "program": "dft", "energy_above_hull_meV_per_atom": 71, "magnetic_order": "ferromagnetic", "kind_of_order_is_decided_in_this_method": false}, "notes_on_the_results": {"notes": ["With 2% less and more volume (steps of 0.02 in ln V), and the shape and atoms relaxed, in the same magnetic order, the pressure changes by +2.52 and −2.32 GPa, which is a bulk modulus of 121 GPa.", "The integral of the spin density's size, which is 0.36 μB per atom, changes by −3.91% when squeezed and by +3.63% when stretched, so d ln m/d ln V is 1.89. The net moment changes by −0.052 and +0.048 μB per formula unit.", "Its elastic constants didn't settle whether the structure is mechanically stable, and these results are for it with its symmetry kept.", "The remaining notes are on the crystal's structure and ground state.", "Another structure of this formula, one built by analogy with a form of Zr₃Te, in space group I-4, lies 47 meV per atom below the crystal.", "The magnetic order is undecided, since the lowest states are too close to rank with confidence. DFT often gives a metal weak moments that the real one lacks, so this one's may not be real."]}, "run_times": {"this_property": ["r²SCAN relaxation in a fixed cell, 3 runs (8 atoms, 686 k-points, spin-polarised, 1 step): 8 to 12 s each on 16 vCPUs, summing to 31 s."]}}